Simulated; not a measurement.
{"formula": "W3Te2Se2S2", "space_group": "P3m1", "property": "refractive index and optical absorption", "method": {"name": "r²SCAN+rVV10 by independent particles, moved to HSE06's gap, without excitons, local fields, phonons or spin–orbit coupling", "program": "dft"}, "caution": "Some of these results are doubtful; see the notes after them.", "values": {"refractive_index_at_589_nm": null, "onset_of_direct_absorption_at_1_per_μm_eV": null}, "structure": {"cell": {"a": 3.323, "c": 20.614}, "sites": [["W", "1a", 0, 0, 0], ["W", "1a", 0, 0, 0.3559], ["W", "1b", "1/3", "2/3", 0.6634], ["Te", "1b", "1/3", "2/3", 0.0916], ["Te", "1b", "1/3", "2/3", 0.9083], ["Se", "1a", 0, 0, 0.583], ["Se", "1a", 0, 0, 0.7438], ["S", "1b", "1/3", "2/3", 0.2824], ["S", "1b", "1/3", "2/3", 0.4293]], "relaxed_in": "r²SCAN+rVV10", "starting_structure": "a calculated one from the Alexandria database"}, "ground_state": {"method": "r²SCAN+rVV10", "program": "dft", "energy_above_hull_meV_per_atom": 81, "magnetic_order": "none"}, "notes_on_the_results": {"notes": ["The unshifted direct gap is under 0.15 eV. The dipoles grow as one over that gap, and a shift doesn't shrink them, so the absorption near the edge can be far too high. So none of the figures in these notes is given as a value.", "Optical spectrum by independent particles, in the DFT code with r²SCAN+rVV10, without excitons, local fields, phonons or spin–orbit coupling. Every transition is moved up by 0.12 eV, which makes the least direct gap 0.26 eV, as in HSE06. The band gap in HSE06 is 0.16 eV, and without phonons nothing is absorbed between the two.", "The transition across r²SCAN+rVV10's least direct gap, at H, is forbidden or nearly so: its Kane energy 2|p|²/m is under 0.01 eV. The first one at that point whose mean Kane energy is 1 eV or more lies 1.33 eV higher.", "Averaged over polarisations, absorption reaches 1 per μm (10⁴ cm⁻¹) at 1.30 eV, which is 1.14 eV above the band gap of 0.16 eV, and 10 per μm at 1.59 eV. At 589 nm (2.10 eV) it is 20 per μm. Direct absorption that is under 1 per μm, but can still matter in a thick piece, begins at the least direct gap of 0.26 eV.", "Some polarisation reaches 1 per μm at 1.29 eV, and at 1.77 eV all of them do, a spread of 0.48 eV. By axis, it is first reached at 1.29 eV across c and 1.77 eV along c.", "Up to 7 eV, the mean ε₂, smoothed by 0.1 eV, has peaks of 14 at 3.1 eV and 14 at 4.2 eV.", "With the ions held, the mean permittivity is 13.30 in the static limit, for a long-wave index of 3.65 and a birefringence of 0.852. At 589 nm the mean refractive index is 4.19 (4.53 across c and 3.44 along c), with a birefringence of 1.087. That photon's energy lies above the direct gap, so the index there is the real part of a complex one, and can change fast with the wavelength. The mean index doesn't rise from 656 nm to 486, where it is 4.10 and 4.01, so it has no Abbe number.", "Sunlight (AM1.5G) offers 69.0 mA/cm² above the band gap of 0.16 eV, of which a film 500 nm thick on a mirror, with no reflection at its front, absorbs 36.7 by direct transitions. With only the radiative loss of a perfect absorber with that gap, the film's efficiency would be 0.2%.", "Local fields would lower the index and the absorption most for light polarised perpendicular to its layers. If p, d or f levels of W and Te form a band edge, spin–orbit coupling mixes them, which can brighten a weak or forbidden transition, though not one that parity forbids, and can shrink the spread between polarisations.", "The remaining notes are on the crystal's structure and ground state.", "In r²SCAN+rVV10, a gap as narrow as this crystal's is often half the real one, or less.", "Spin–orbit coupling takes the ground state's density of states at the Fermi level from 0.00 to 0.04 per eV per atom."], "on_the_method": {"known_error": "Our tests don't cover a spectrum that fails its checks."}}, "run_times": {"this_property": ["HSE06 single point with band energies, 2 runs (9 atoms, 144 k-points, bands at 3 k-points): 58 to 61 s each on 16 vCPUs (AMD EPYC).", "HSE06 single point (9 atoms, 144 k-points): 31 s on 16 vCPUs (AMD EPYC).", "r²SCAN+rVV10 single point with independent-particle optics (9 atoms, 441 k-points, 112 bands, k·p interpolation between the k-points): 97 s on 4 vCPUs (AMD EPYC).", "r²SCAN+rVV10 single point with independent-particle optics (9 atoms, 441 k-points, 1 k-point for the optics, 27 empty bands): 81 s on 4 vCPUs (AMD EPYC).", "Together these used 52 vCPU-minutes."]}}